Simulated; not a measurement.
{"formula": "Ca2Ni3O8", "space_group": "C2/m", "property": "large polarons", "method": {"name": "r²SCAN+U (U = 2.4 eV on Ni), by Fröhlich's model and Feynman's solution of it, from the band masses, the Born charges and the vibrations at Γ", "program": "dft", "known_error": "In our tests on six simple semiconductors and halides, the electrons' coupling lay within 20% of the value that follows from measurements in five (listed by Devreese, arXiv:cond-mat/0004497) and was half of it in CuCl (whose measured phonon we took from memory), and holes, edges of d or f bands and compounds of Pb, Bi or Po weren't tested."}, "notes": ["Masses are in electron masses, at the polar phonons' energy from each band edge, and α is the Fröhlich coupling. The model leaves out short-range forces, which can trap a carrier whatever its α.", "Here k is in the reciprocal vectors of the cell that is given.", "The remaining notes are on the crystal's structure and ground state.", "In a compound of low-spin Fe, Co or Ni without moments, the gap in r²SCAN+U can be too wide as well as too narrow."], "caution": "Some of these results are doubtful; see the notes after them.", "structure": {"cell": {"a": 10.895, "b": 5.728, "c": 4.875, "beta": 109.3}, "sites": [["Ca", "4i", 0.2767, 0, 0.8336], ["Ni", "2a", 0, 0, 0], ["Ni", "4h", 0, 0.2528, 0.5], ["O", "4i", 0.0944, 0, 0.3994], ["O", "4i", 0.3989, 0, 0.5386], ["O", "8j", 0.0987, 0.2231, 0.8891]], "relaxed_in": "r²SCAN+U (U = 2.4 eV on Ni)", "starting_structure": "a calculated one from the Materials Project"}, "values": {"electron_frohlich_coupling": 1.52, "electron_polaron_binding_meV": 96, "electron_polaron_mass_m_e": 3.1, "hole_frohlich_coupling": null, "hole_polaron_binding_meV": null, "hole_polaron_mass_m_e": null, "mean_longitudinal_polar_phonon_meV": 61}, "ground_state": {"method": "r²SCAN+U", "program": "dft", "energy_above_hull_meV_per_atom": 29, "magnetic_order": "none"}, "notes_on_the_results": {"notes": ["ε∞ is 6.81 and ε₀ is 11.4, and 1/ε∞ − 1/ε₀, as a mean over directions, is 0.0617. The longitudinal polar modes that screen most lie between 31 and 88 meV.", "Electrons, at a point near k = (0, 0.44, 0.5): the conductivity mass is 2.1, and α uses ⟨√m⟩² = 2.7. Summed over the polar modes, α is 1.52, and with a mean phonon of 62 meV the length √(ħ/2mω) is 4.8 Å. The polaron is bound by 95.9 meV, and its mass is 3.1. With the band's anisotropy, the coupling is taken to add to the polaron's mass as α = 1.99 would in a round band. By direction and band, the masses run from about 1.0 to 15 or more, so one mass stands for them only roughly. So heavy a carrier, with so short a length, may really be a small polaron, which this model doesn't describe.", "Holes, at the zone-boundary point k = (1, 0, −0.5): the conductivity mass is 2.6, and α uses ⟨√m⟩² = 4.0. Summed over the polar modes, α is 1.82, and with a mean phonon of 62 meV the length √(ħ/2mω) is 3.9 Å. The polaron is bound by 115 meV, and its mass is 3.9. With the band's anisotropy, the coupling is taken to add to the polaron's mass as α = 2.20 would in a round band. By direction and band, the masses run from about 1.7 to 71 or more, so one mass stands for them only roughly. So heavy a carrier, with so short a length, may really be a small polaron, which this model doesn't describe. None of these numbers for the holes counts as a value, since in r²SCAN+U another valley at a point near k = (1.05, 0, −0.31), or a flat stretch of the band, lies within 0.05 eV of their edge, and the model leaves that out.", "With so narrow a calculated gap, ε∞ and a light band's mass can be far off, and the polarons' values with them.", "The remaining notes are on the crystal's structure and ground state.", "Learned potentials relaxed some other structures of this formula and put them higher, and DFT didn't calculate them, so one may still be lower."]}, "run_times": {"this_property": ["r²SCAN+U DFPT Γ-point phonons, permittivity and Born charges with their ground state (13 atoms, 189 k-points, 320-point k-mesh for the field's response in a reduced basis): 15 min on 16 vCPUs (AMD EPYC).", "r²SCAN+U single point with band energies, 4 runs (13 atoms, 300 k-points): from 4 s (bands at 22 k-points) to 9 s (bands at 105 k-points) on 16 vCPUs (AMD EPYC), summing to 29 s.", "r²SCAN+U single point with band energies, 2 runs (13 atoms, 300 k-points): 13 s (bands at 1 k-point) and 14 s (bands at 5 k-points) on 4 vCPUs (AMD EPYC).", "Together these used 4.1 vCPU-hours."]}}